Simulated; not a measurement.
{"formula": "Ba2Y(CO3)2F3", "space_group": "Pbcn", "property": "elastic stiffness", "method": {"name": "r²SCAN, from the stresses under strains of about 1% with the atoms relaxed, at 0 K", "program": "dft", "known_error": "In our tests of r²SCAN on semiconductors and insulators without moments, the bulk modulus was typically 6% from the measured one (167 crystals), and the shear modulus 4%, mostly too high (57)."}, "notes": ["The constants are the independent ones, in Voigt's notation, with x along a and y in the plane of a and b.", "The first three moduli are a polycrystal's, as Hill's means of Reuss's and Voigt's bounds, and they give the sound speeds and the Debye temperature. The hydrostatic bulk modulus is a single crystal's, in the limit of zero pressure. The minimum conductivity is Cahill's estimate of what vibrations alone would carry in the same solid fully disordered, at high temperature, and isn't the crystal's.", "An elastically stable crystal can still have unstable vibrations.", "The remaining notes are on the crystal's structure and ground state.", "The gap in r²SCAN is typically 20 to 30% too narrow, by our tests."], "values": {"bulk_modulus_GPa": 75.2, "shear_modulus_GPa": 29.0, "young_modulus_GPa": 77.2, "poisson_ratio": 0.33, "elastically_stable": true, "elastic_constants_GPa": {"C11": 117, "C12": 55.3, "C13": 57.2, "C22": 88.5, "C23": 63.2, "C33": 130, "C44": 37.3, "C55": 25.3, "C66": 33.3}, "density_g_per_cm3": 4.62, "hydrostatic_bulk_modulus_GPa": 74.0, "bulk_modulus_bounds_GPa": [74.0, 76.4], "shear_modulus_bounds_GPa": [28.2, 29.9], "universal_anisotropy_index": 0.33, "bulk_over_shear_modulus": 2.59, "young_moduli_along_x_y_z_GPa": [79.3, 49.6, 81.5], "linear_compressibilities_along_x_y_z_per_TPa": [3.98, 7.01, 2.53], "longitudinal_sound_speed_km_per_s": 4.97, "transverse_sound_speed_km_per_s": 2.51, "mean_sound_speed_km_per_s": 2.81, "debye_temperature_K": 348, "minimum_lattice_thermal_conductivity_W_per_m_K": 0.96}, "structure": {"cell": {"a": 9.467, "b": 6.96, "c": 11.805}, "sites": [["Ba", "8d", 0.1203, 0.2382, 0.0711], ["Y", "4c", 0, 0.7726, 0.25], ["C", "8d", 0.1943, 0.4795, 0.3204], ["O", "8d", 0.0894, 0.4797, 0.8862], ["O", "8d", 0.1876, 0.4562, 0.7176], ["O", "8d", 0.202, 0.1197, 0.8552], ["F", "4c", 0, 0.1003, 0.25], ["F", "8d", 0.0941, 0.1504, 0.578]], "relaxed_in": "r²SCAN", "starting_structure": "a measured one from the Crystallography Open Database"}, "ground_state": {"method": "r²SCAN", "program": "dft", "energy_above_hull_meV_per_atom": 0, "magnetic_order": "none"}, "run_times": {"this_property": ["r²SCAN relaxation in a fixed cell for the elastic constants, 6 runs (56 atoms, 24 k-points): from 1.7 min (5 steps) to 3.0 min (6 steps) on 4 vCPUs, summing to 13 min.", "r²SCAN relaxation in a fixed cell for the elastic constants (56 atoms, 24 k-points, 3 steps): 5 s on one H100 GPU.", "Together these used 52 vCPU-minutes and 5 s of an H100."]}}